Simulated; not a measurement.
{"formula": "Mg3ZnO4", "space_group": "Pmmm", "property": "doping limits", "method": {"name": "r²SCAN supercells of the charged native defects, at one k-point, corrected for their size, and set against HSE06's band edges", "program": "VASP 6.6.1, with our DFT code for the band edges and the permittivity, and pydefect 0.10.1 for the correction", "known_error": "Where two crystals' limits differed by 0.75 eV or more, the one with the lower value had reached the higher measured carrier density in 26 of 26 p-type pairs, mostly against three oxides, and 36 of 47 n-type ones, and in wide gaps the limits can be too hopeful by 0.7 eV or more."}, "notes": ["The limits are from vacancies of Mg, Zn and O; interstitial Mg, Zn and O; the antisites O on Mg, O on Zn, Mg on O and Zn on O. Net charges are in brackets, with any spin. With its electrons paired, each is taken at its usual charges, or, if it has none, at growing charges of both signs, up to one that is too great for it, and beyond 4 only as far as its ions' full charges lead. Unpaired electrons are tried where one of those states has a level for them. A listed state needn't be the defect's stable one anywhere in the gap, and at a high charge may include carriers that the host traps beside it. The supercell has 96 atoms, and its images lie 10.3 Å apart. There, at one mean-value k-point, away from Γ, VASP relaxed 107 defect structures with PBEsol, and then, with r²SCAN, each defect's best at each charge that it held. A relaxation stops, often at its first step in the second functional, once it is predicted to gain under 4 meV more in the first or 8 meV in the second, and that gain is counted. One that runs out of steps may have up to 50 meV left. The size correction (after Kumagai and Oba) uses a static permittivity of 11.9 to 13.0 by axis.", "A limit is the Fermi level at which the first of these native defects costs nothing, and says nothing of whether a dopant dissolves or is shallow.", "The remaining notes are on the crystal's structure and ground state.", "The gap in r²SCAN is typically 20 to 30% too narrow, by our tests."], "caution": "Some of these results are doubtful; see the notes after them.", "structure": {"cell": {"a": 2.988, "b": 4.219, "c": 5.968}, "sites": [["Mg", "1a", 0, 0, 0], ["Mg", "2t", 0.5, 0.5, 0.2501], ["Zn", "1c", 0, 0, 0.5], ["O", "1e", 0, 0.5, 0], ["O", "1g", 0, 0.5, 0.5], ["O", "2s", 0.5, 0, 0.2447]], "relaxed_in": "r²SCAN", "starting_structure": "a calculated one from the Alexandria database"}, "values": {"host_band_gap_eV": 4.88, "p_type_limit_above_valence_band_eV": 0.12, "n_type_limit_below_conduction_band_eV": 1.12, "growth_for_these_limits": "the best for each doping", "are_only_lower_bounds": true}, "ground_state": {"method": "r²SCAN", "program": "our DFT code", "energy_above_hull_meV_per_atom": 23, "magnetic_order": "none"}, "notes_on_the_results": {"notes": ["Aligned by the mean electrostatic potential, HSE06's valence-band top lies 0.97 eV below r²SCAN's, and its conduction-band bottom 0.17 eV above r²SCAN's, whose gap is 3.74 eV with the supercell's settings. The chemical potentials are bounded by the crystal's competing phases, calculated in our DFT code with r²SCAN at 0 K, and by O₂ at 1000 K and 1 bar, with free energies from CODATA and the NIST-JANAF tables. Any lower form of its own formula is ignored. These energies put the crystal 23 meV per atom above its competing phases of other formulas, which is within the functional's error, so it is taken as level with them, which narrows the chemical potentials' range or fixes them.", "p-type limit: 0.12 eV, counted from the valence-band top into the gap. With the Fermi level there, the O vacancy (2+) costs nothing. This is with chemical potentials, counted from the elements at 0 K, of −4.85 eV for Mg, −2.17 eV for Zn and −1.10 eV for O, in equilibrium with O₂ gas at 1000 K and 1 bar, solid MgO from the Materials Project and solid ZnO from the Materials Project.", "In that growth, with the Fermi level at the valence-band top, the formation energies, in the order in which the donors would pin it, are −0.24 eV for the O vacancy (2+), 3.22 eV for Zn on O (4+), 2.08 eV for interstitial Zn (2+), 4.41 eV for Mg on O (4+), 4.21 eV for Zn on O (3+, spin 1/2), 3.14 eV for interstitial Mg (2+), 5.89 eV for Mg on O (3+, spin 1/2), 2.12 eV for the O vacancy (+, spin 1/2), 5.15 eV for Zn on O (2+), 6.86 eV for O on Zn (2+), 8.14 eV for Mg on O (2+), 8.63 eV for O on Mg (2+), 6.29 eV for interstitial Zn (+, spin 1/2) and 8.93 eV for Zn on O (+, spin 1/2). For a lower form of Mg on O (2+) and a lower form of Mg on O (4+) there is only a rough estimate from PBEsol, by which each would pin the Fermi level later. Around the O vacancy (2+), its 4 nearest Mg (at first 2.10 Å away) move about 0.2 Å outwards, and its 2 nearest Zn (at first 2.13 Å away) move about 0.15 Å outwards.", "n-type limit: 1.12 eV, counted from the conduction-band bottom into the gap. With the Fermi level there, the Zn vacancy (2−) costs nothing. This is with chemical potentials, counted from the elements at 0 K, of −2.67 eV for Mg, 0.00 eV for Zn and −3.27 eV for O, in equilibrium with elemental Zn, solid MgO from the Materials Project and solid ZnO from the Materials Project.", "In that growth, with the Fermi level at the conduction-band bottom, the formation energies, in the order in which the acceptors would pin it, are −2.24 eV for the Zn vacancy (2−), −2.06 eV for the Mg vacancy (2−), 3.11 eV for O on Mg (4−), 3.36 eV for O on Zn (4−), 3.37 eV for O on Mg (3−, spin 1/2), 3.54 eV for O on Zn (3−, spin 1/2), 3.47 eV for O on Zn (2−), 3.58 eV for O on Mg (2−), 3.85 eV for interstitial O (2−), 11.22 eV for Zn on O (4−), 9.55 eV for Zn on O (3−, spin 1/2), 8.84 eV for Zn on O (2−, spin 1), 4.79 eV for interstitial O (−, spin 1/2), 6.58 eV for O on Zn (−, spin 1/2), 6.64 eV for O on Mg (−, spin 1/2), 17.00 eV for Mg on O (2−) and 8.57 eV for Zn on O (−, spin 1/2). Where a defect costs more at a greater charge, by these energies it never takes that charge with the Fermi level in the gap. Around the Zn vacancy (2−), its 6 nearest O (at first 2.13 Å away) move about 0.1 Å outwards.", "HSE06 often falls short in a gap this wide. DD-RSH-CAM, a hybrid whose exact exchange follows the crystal's screening in r²SCAN, puts the band edges 6.8 eV apart, by our DFT code and without spin–orbit coupling. In oxides that is often 0.5 eV or more too wide. With its edges in place of HSE06's, the same defects would give a p-type limit of 1.62 eV and an n-type limit of 1.54 eV. In our tests on four oxides and nitrides, published n-type limits lay within about 0.2 eV of DD-RSH-CAM's, and three p-type ones between the two hybrids'.", "O on Mg (4+), O on Mg (+), O on Mg (3+), O on Zn (4+), O on Zn (+) and O on Zn (3+) are left out, since each doesn't hold that charge here, and takes electrons from the valence band or from distant atoms. Mg on O (4−), Mg on O (−) and Mg on O (3−) are left out, since each doesn't hold that charge here, and gives electrons to the conduction band or to distant atoms. Whether a defect holds a charge was tested only in PBEsol or r²SCAN, so a state that is left out might be held with the Fermi level between r²SCAN's band edge and HSE06's. The p-type limit lies beyond r²SCAN's own band edge, so such a state could pin the Fermi level sooner. One of the runs for O on Mg (4−) gave no usable energy, so a cheaper form may have been missed. A hole or an electron in a wide orbital that is made of a band's own states is taken to move with that band's edge from r²SCAN to HSE06. The formation energies above include that change, which is 3.89 eV for O on Mg (2+) and 1.94 eV for O on Zn (2+).", "A self-trapped hole in the perfect crystal, which isn't counted here, costs nothing with the Fermi level 0.35 eV above the valence-band top, so by this method it pins the Fermi level there first.", "Another form of this crystal is 1 meV per atom lower, so this one may be unstable to a distortion that this supercell can't hold."]}, "run_times": {"this_property": ["Our DFT code, r²SCAN single point (8 atoms, 120 k-points): 6 s on 4 vCPUs (AMD EPYC).", "Our DFT code, HSE06 single point with band energies (8 atoms, 108 k-points, bands at 4 k-points): 30 s on 16 vCPUs (AMD EPYC).", "Our DFT code, r²SCAN single point with band energies (8 atoms, 256 k-points, bands at 4 k-points): 6 s on 4 vCPUs (AMD EPYC).", "Our DFT code, r²SCAN DFPT Γ-point phonons, permittivity and Born charges with their ground state (8 atoms, 120 k-points, further k-points of its own for the field's response): 13 s on 16 vCPUs (AMD EPYC).", "pydefect, finite-size charge corrections, 138 runs: 2 to 3 s each on 4 vCPUs, summing to 5.0 min.", "Our DFT code, r²SCAN DFPT permittivity and Born charges with their ground state (8 atoms, 120 k-points, further k-points of its own for the field's response): 16 s on 4 vCPUs (AMD EPYC).", "Our DFT code, RPA@r²SCAN dielectric matrix at one q-point with its ground state (8 atoms, 8 k-points, 675 empty bands, 150 eV screening cutoff): 6 s on 4 vCPUs (AMD EPYC).", "Our DFT code, DD-RSH-CAM single point (8 atoms, 108 k-points): 16 s on 16 vCPUs (AMD EPYC).", "Our DFT code, DD-RSH-CAM's screened stand-in single point with band energies (8 atoms, 108 k-points, bands at 4 k-points): 33 s on 16 vCPUs (AMD EPYC).", "Its runs, timed or not, include those on the perfect crystal, and any on an element, but not those behind its hull of competing phases."]}}